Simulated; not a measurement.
{"formula": "K2Sn(NH2)6", "space_group": "R-3", "property": "point defect", "of": {"defect": "K vacancy"}, "method": {"name": "HSE06 supercell at one k-point, with the atoms held where r²SCAN left them after a search in PBEsol, and corrected for its size", "program": "VASP 6.6.1, with our DFT code for the band gap and the permittivities, and pydefect 0.10.1 for the correction", "known_error": "This sort of defect wasn't checked systematically, but donors' levels deeper than 0.1 eV were 0.3 eV from measured ones on average, and anion vacancies' 0.5 eV; it binds localised holes less deeply than our study in r²SCAN, by up to 2 eV in the widest gaps."}, "notes": ["Charges from +1 to −1 were calculated, in a supercell of 84 atoms whose images lie 9.9 Å apart. There, at one mean-value k-point, away from Γ, VASP relaxed five defect structures with PBEsol, and then, with r²SCAN, the best at each charge that the defect held. A relaxation stops, often at its first step in the second functional, once it is predicted to gain under 4 meV more in the first or 8 meV in the second, and that gain is counted. One that runs out of steps may have up to 50 meV left. The size correction (after Kumagai and Oba) uses a static permittivity of 4.7 to 5.3 by axis.", "Only the nearest neighbours are listed, so longer bonds may be left out.", "The remaining notes are on the crystal's structure and ground state.", "The gap in r²SCAN is typically 20 to 30% too narrow, by our tests."], "caution": "Some of these results are doubtful; see the notes after them.", "structure": {"cell": {"a": 6.317, "c": 20.026}, "sites": [["K", "6c", 0, 0, 0.178], ["Sn", "3a", 0, 0, 0], ["N", "18f", 0.003, 0.2795, 0.0657], ["H", "18f", 0.0421, 0.7636, 0.2957], ["H", "18f", 0.0692, 0.5534, 0.2584]], "relaxed_in": "r²SCAN", "starting_structure": "a calculated one from the Materials Project"}, "values": {"host_band_gap_eV": 3.84, "stable_charges": [0, -1], "further_charges_may_be_stable": true, "transition_levels": [{"charges": "0/-1", "above_valence_band_eV": 0.95, "below_conduction_band_eV": 2.89}]}, "ground_state": {"method": "r²SCAN", "program": "our DFT code", "energy_above_hull_meV_per_atom": 0, "magnetic_order": "none"}, "notes_on_the_results": {"notes": ["VASP then ran HSE06 on two of the defect's structures and on the perfect cell, with the atoms held. Those are the states that were stable in r²SCAN or might become so, and the hybrid hasn't tested any other charge. The valence-band top is the perfect cell's highest level, moved by r²SCAN's step from its k-point to the true top, and the gap of 3.8 eV is HSE06's by our DFT code. These values leave out spin–orbit coupling, which hardly changes the ground state's gap.", "As the Fermi level rises through the gap, the defect's charge goes from 0 to −1. (0/−1) lies 0.95 eV above the valence-band top and 2.89 eV below the conduction-band bottom. No positive state was found to be stable in the gap (but no starting structure put a second hole into the first one's distortion).", "Counting from the valence-band top, the study from r²SCAN's energies, in the same gap, has (0/−1) at 1.77 eV. That study's energy at a charge of 0 isn't plain r²SCAN's, whose self-interaction tends to spread a carrier. The trapped hole's energy is taken from its orbital, as calculated in the same structure without that carrier.", "At a charge of −1, its 6 nearest N (at first 2.85 to 2.93 Å away) move about 0.1 Å outwards, and its 9 nearest H (at first 2.87 to 3.46 Å away) move by up to 0.1 Å outwards and 0.3 Å inwards. At a charge of 0, with one unpaired electron and 92% of the atoms' spin on two N, one H atom nearby moves 1.1 Å towards the site, and then has 1 N at 1.02 Å, while 4 other H atoms move 0.5 to 1.0 Å.", "With self-interaction taken out, the study in r²SCAN traps a hole 1.77 eV from the valence-band top, at a charge of 0. Methods can differ by half an eV or more on such a carrier, even on one structure.", "HSE06 often makes so wide a gap too narrow, by a few tenths of an eV or, in the widest, by over 2 eV, so levels may lie further from one edge or both than is given, and one just inside the true gap may be missed."]}, "run_times": {"this_property": ["Our DFT code, r²SCAN single point (21 atoms, 50 k-points): 6 s on 4 vCPUs (AMD EPYC).", "Our DFT code, HSE06 single point (21 atoms, 50 k-points): 31 s on 16 vCPUs (AMD EPYC).", "Our DFT code, r²SCAN single point with band energies (21 atoms, 98 k-points, bands at 4 k-points): 9 s on 4 vCPUs (AMD EPYC).", "Our DFT code, r²SCAN DFPT Γ-point phonons, permittivity and Born charges with their ground state (21 atoms, 81 k-points, further k-points of its own for the field's response): 32 s on 16 vCPUs (AMD EPYC).", "pydefect, finite-size charge corrections, 11 runs: 2 to 4 s each on 4 vCPUs (AMD EPYC), summing to 28 s.", "Its runs, timed or not, include those on the perfect crystal, and the semilocal search for the defect's structures."]}}